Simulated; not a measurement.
{"formula": "CaAlSi2", "space_group": "P-3m1", "property": "Bader charges", "method": {"name": "r²SCAN, with Bader's analysis of the density", "program": "our DFT code", "known_error": "In our tests on over 100 crystals, our DFT code's and VASP's mean charges of an element differed by 0.01 e in the median, and by about 0.3 e at most, in perchlorates, where our DFT code's match a calculation with all the electrons."}, "notes": ["Sites are numbered by element in the order of the structure's list, and are given only where an element's atoms differ by 0.05 e or more.", "A Bader charge is not an oxidation state: in a salt it's usually smaller, and in an alloy it also counts how the atoms share the space.", "Our own script averages the atoms' charges, and gives any maximum of the density on a bond between two like atoms of a non-metal or metalloid to those atoms.", "Electrons between the atoms, as in an electride, count as an atom's unless the density has a maximum there."], "values": {"mean_charges_e": {"Ca": 1.38, "Al": 1.9, "Si": -1.64}, "charges_of_unlike_sites_e": {"Si1": -0.68, "Si2": -2.6}, "mean_basin_volumes_Å3": {"Ca": 14.3, "Al": 7.8, "Si": 31.1}}, "structure": {"cell": {"a": 4.055, "c": 11.838}, "sites": [["Ca", "2c", 0, 0, 0.1983], ["Al", "2d", "1/3", "2/3", 0.4235], ["Si", "2d", "1/3", "2/3", 0.0315], ["Si", "2d", "1/3", "2/3", 0.6421]], "relaxed_in": "r²SCAN", "starting_structure": "a calculated one, made by putting other elements into a structure from the Materials Project or the Crystallography Open Database and relaxing it with the learned potential PET-OMat"}, "ground_state": {"method": "r²SCAN", "program": "our DFT code", "energy_above_hull_meV_per_atom": 25, "magnetic_order": "none"}, "run_times": {"this_property": ["Our DFT code, r²SCAN single point with Bader charges (8 atoms, 576 k-points): 14 s on 4 vCPUs (AMD EPYC)."]}}